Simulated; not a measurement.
{"formula": "NiO", "space_group": "Fm-3m", "property": "the electronic and static permittivities, Born charges and optical vibrations at Γ", "method": {"name": "the dielectric response, starting from the crystal as relaxed in PBEsol", "program": "our DFT code", "run_in": "PBEsol", "as_run": ["Our DFT code calculated the response to a field and the vibrations at Γ by perturbation theory in PBEsol, for the relaxed crystal, in its magnetic order and averaged over that order's domains. The k-mesh may be coarse for the vibrations. It wasn't refined further, since a small error in their forces would change the static permittivity by under 4%."], "by_quantity": ["birefringence: PBEsol, of the electrons alone, at long wavelengths; in size", "refractive index: PBEsol, of the electrons alone, at long wavelengths"], "in_general": "Perturbation theory gives the electronic permittivity and, except in most magnets, the Born charges. Where it can't take the ground state's functional, another stands in. Harmonic vibrations give the ions' part. Against measurements, r²SCAN's electronic permittivity was typically 5% off (HSE06's 2%), at worst 31% high or 66% low, and the top frequency 3%. Across 120 crystals, r²SCAN's static permittivity was typically 4% off below 20, and 21% above. Our DFT code gives the electrons' response and force constants. A repeat uses VASP. Our own scripts take slopes where runs give only forces or Berry phases, impose symmetry and sum rules, find the modes, and apply Gonze and Lee's formulas.", "caveats": ["In our tests r²SCAN's ε∞ was 7% above measurement in GaAs, but 29% in Cu₂O, whose band edge has d states."]}, "caution": "Some of these results are doubtful; see the notes after them.", "values": {"electronic_permittivity": 22.35, "static_permittivity": 31.7, "refractive_index": 4.727, "birefringence": 0, "lowest_optical_vibration_at_Γ_in_cm⁻¹": 357, "highest_vibration_at_Γ_without_the_longitudinal_shift_in_cm⁻¹": 357, "highest_vibration_at_Γ_with_the_longitudinal_shift_in_cm⁻¹": 426}, "structure": {"cell": {"a": 4.12}, "sites": [["Ni", "4a", 0, 0, 0], ["O", "4b", 0.5, 0.5, 0.5]], "relaxed_in": "PBEsol", "starting_structure": "a measured one from the Crystallography Open Database"}, "notes_on_the_results": {"notes": ["Our DFT code calculated the response to a field and the vibrations at Γ by perturbation theory in PBEsol, for the relaxed crystal, in its magnetic order and averaged over that order's domains. The k-mesh may be coarse for the vibrations. It wasn't refined further, since a small error in their forces would change the static permittivity by under 4%.", "Electronic permittivity ε∞, with the ions held: 22.35. Well below the gap and above the vibrations, the mean gives a refractive index of 4.727. In PBEsol, whose gaps are usually too narrow, the least direct gap is only 0.94 eV, so the index and the figures that follow from it may be too large. In our tests r²SCAN's ε∞ was 7% above measurement in GaAs, but 29% in Cu₂O, whose band edge has d states.", "Born charges in e, as means over directions: Ni +2.31, O −2.31.", "Static permittivity, with the ions free and the cell held: 31.7. The ions' part comes from the vibration at 357 cm⁻¹, whose kinetic energy is 79% O and 21% Ni.", "Optical vibrations at Γ, without the longitudinal shift, in cm⁻¹: 357* (×3). Those marked * are infrared-active. With the field that a long polar wave brings, the highest frequency in any direction is 426 cm⁻¹."], "on_the_method": {"caveats": ["In PBEsol, whose gaps are usually too narrow, the least direct gap is only 0.94 eV, so the index and the figures that follow from it may be too large."]}}, "run_times": {"this_calculation": ["Our DFT code, PBEsol DFPT Γ-point phonons, permittivity and Born charges with their ground state (4 atoms, 784 k-points, 784-point k-mesh for the field's response in a reduced basis, spin-polarised): 59 s on 16 vCPUs (Intel Xeon)."]}}